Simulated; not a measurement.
{"formula": "YIrGa3", "space_group": "Pm-3m", "property": "plasma frequency and Fermi velocity", "method": {"name": "r²SCAN", "program": "The DFT code and BoltzTraP2 26.3.1", "known_error": "In our tests on 28 metals, its plasma frequencies missed the measured ones by 13% in the median and were mostly too high, most of all in the magnets Fe and FeSn, at 1.7 and 2.6 times the measured."}, "notes": ["BoltzTraP2 interpolated the bands from 231 irreducible k-points. The sums over the Fermi surface are at 300 K, without spin–orbit coupling. The plasma frequency is Drude's, unscreened. All electrons are taken to have one mean free path λ, which isn't calculated. Correlations that make electrons heavier are left out."], "structure": {"cell": {"a": 6.387}, "sites": [["Y", "3c", 0, 0.5, 0.5], ["Ir", "3d", 0.5, 0, 0], ["Ga", "1b", 0.5, 0.5, 0.5], ["Ga", "8g", 0.2105, 0.2105, 0.2105]], "relaxed_in": "r²SCAN", "starting_structure": "a calculated one from the Alexandria database"}, "values": {"plasma_frequency_eV": 2.98, "rms_fermi_velocity_1e5_m_per_s": 3.69, "resistivity_times_mean_free_path_1e-16_ohm_m2": 23.0}, "ground_state": {"method": "r²SCAN", "program": "dft", "energy_above_hull_meV_per_atom": 42, "magnetic_order": "none"}, "notes_on_the_results": {"notes": ["On their own k-mesh, these sums have 0.43 states per eV and atom at the Fermi level."]}, "run_times": {"this_property": ["r²SCAN single point with band energies (15 atoms, 256 k-points, bands at 20 k-points): 16 s on 4 vCPUs (AMD EPYC).", "r²SCAN single point with band energies, 6 runs (15 atoms, 256 k-points): from 10 s (bands at 44 k-points) to 35 s (bands at 320 k-points) on 16 vCPUs (AMD EPYC), summing to 2.3 min.", "BoltzTraP2, band interpolation and Boltzmann transport, 4 runs (15 atoms, 5 bands): from 3 s (20 irreducible k-points) to 6 s (231 irreducible k-points) on 4 vCPUs (AMD EPYC), summing to 17 s.", "Together these used 39 vCPU-minutes."]}}